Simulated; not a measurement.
{"formula": "Zr4AuInC2", "space_group": "P-6m2", "property": "magnetic ground state among collinear orders", "method": {"name": "r²SCAN", "program": "dft", "known_error": "On metals with no moment on V to Ni or in an f shell in our tests, it told rightly whether a magnet has a net moment or is an antiferromagnet in 4 of 7, gave moments to 7 of 18 that have no magnetic order, and made weak magnets' moments several times too large. Its competing phases and elements may have used any of our builds. Put on one zero, their energies agreed within 0.13 meV per atom in nine of ten, but about one magnetic run in fifty ended in another state."}, "notes": ["The moments are spins alone, and a site's is that within a sphere whose radius is about 0.4 of its atom's shortest bond.", "A label such as Zr2 counts that element's sites, in the structure's order.", "The values with spin–orbit coupling rest on a further run, with no atom moved and the spins started along c. All the others leave it out.", "The polarisation is averaged over about 0.1 eV."], "caution": "Some of these results are doubtful; see the notes after them.", "structure": {"cell": {"a": 3.35, "c": 14.584}, "sites": [["Zr", "2g", 0, 0, 0.3274], ["Zr", "2h", "1/3", "2/3", 0.1541], ["Au", "1a", 0, 0, 0], ["In", "1d", "1/3", "2/3", 0.5], ["C", "2i", "2/3", "1/3", 0.2426]], "relaxed_in": "r²SCAN", "starting_structure": "a calculated one from the Open Quantum Materials Database"}, "values": {"magnetic_order": "ferromagnetic", "kind_of_order_is_decided_in_this_method": false, "net_moment_μB_per_formula_unit": 0.68, "magnetisation_T": 0.056, "site_moments_μB": {"Zr2": 0.07, "Au": 0.05}, "spin_polarisation_at_fermi_level_percent": 16, "with_spin_orbit": {"net_spin_moment_μB_per_formula_unit": 0.57}, "without_it_on_the_same_k_points": {"net_spin_moment_μB_per_formula_unit": 0.77}, "list_of_orders": [{"order": "parallel spins", "energy_meV_per_magnetic_atom": 0}, {"order": "no moments", "energy_meV_per_magnetic_atom": 3.4}]}, "ground_state": {"method": "r²SCAN", "program": "dft", "energy_above_hull_meV_per_atom": 51}, "notes_on_the_results": {"notes": ["By their coarse meshes of k-points, the list's energies can be several meV off.", "The magnetic order is undecided, since the lowest states are too close to rank with confidence. One of them has no moments, and the values are for another. DFT often gives a metal weak moments that the real one lacks, so this one's may not be real.", "No state is clearly lower than this one, of those found from six collinear starts. The list's distances and energies, per magnetic atom, are from rougher runs with fewer k-points, on the structure relaxed from parallel spins. With the two compared states relaxed and with the full k-points, the best other state lies 2.9 meV per magnetic atom higher. Most of the moment lies outside the spheres of the atoms that count as magnetic, so these energies aren't couplings between those atoms' spins. One rougher run, whose opposed spins are slight within the atomic spheres, ended 0.5 meV per magnetic atom above parallel spins, and isn't counted among the other states. The atoms that count as magnetic here are half of the Zr and all of the Au."]}}